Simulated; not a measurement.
{"formula": "Ba2CrN3", "space_group": "Cmcm", "property": "band gap", "method": {"name": "HSE06, without phonons or spin–orbit coupling", "program": "dft", "known_error": "In our tests on 44 magnetic insulators of 3d metals, HSE06 missed the measured gap, mostly an edge of absorption, by 0.7 eV on average, and was usually too wide."}, "notes": ["HSE06 can open a false gap in a magnetic chalcogenide, pnictide or intermetallic compound of V, Cr, Fe, Co or Ni that is really a metal, or make a real gap far too wide: in one of our tests three times the measured one.", "Coordinates of k are in the reciprocal axes of the conventional cell."], "caution": "The crystal's structure or ground state is in some doubt; see the notes after the results.", "structure": {"cell": {"a": 12.16, "b": 6.368, "c": 5.757}, "sites": [["Ba", "8g", 0.1463, 0.261, 0.25], ["Cr", "4c", 0, 0.822, 0.25], ["N", "4a", 0, 0, 0], ["N", "8g", 0.1237, 0.6878, 0.25]], "relaxed_in": "r²SCAN", "starting_structure": "a guess, made by putting other elements into another crystal's structure, and relaxing or resizing it with learned potentials"}, "values": {"band_gap_eV": 0.73, "gap_type": "indirect", "valence_top_at": "zone-boundary point k = (0, 0, 0.5)", "conduction_bottom_at": "Γ", "least_direct_gap_eV": 1.3, "least_direct_gap_at": "zone-boundary point k = (0, 0, 0.5)", "sizes_of_the_largest_moments_within_atomic_spheres_μB": {"Cr": 0.73}}, "ground_state": {"method": "r²SCAN", "program": "dft", "energy_above_hull_meV_per_atom": 97, "band_gap_eV": 0.0, "magnetic_order": "antiferromagnetic"}, "notes_on_the_results": {"notes": ["The structure was relaxed as a metal's, since r²SCAN leaves it no gap.", "The remaining notes are on the crystal's structure and ground state.", "The crystal lies 97 meV per atom above another structure of this formula, one built by analogy with a form of Sr₂CrN₃, in space group P-1.", "DFT often gives a metal weak moments that the real one lacks, so this one's may not be real.", "Without a U, r²SCAN may turn an insulating nitride with moments into a metal: in our tests HSE06 opened a gap of over 0.3 eV in 12 of 40 such metals."]}, "run_times": {"this_property": ["HSE06 single point with band energies, 3 runs (12 atoms, 90 k-points, spin-polarised): from 1.7 min (bands at 5 k-points) to 2.0 min (bands at 4 k-points) on 16 vCPUs (Intel Xeon), summing to 5.6 min.", "PBEsol+U single point, 2 runs (12 atoms, 3×3×3 k-mesh, spin-polarised): 12 to 18 s each on 4 vCPUs (Intel Xeon).", "PBEsol+U search for the lowest filling of the orbitals (12 atoms, 3×3×3 k-mesh, spin-polarised, light settings): 78 s on 4 vCPUs (Intel Xeon).", "Together these used 97 vCPU-minutes."]}}